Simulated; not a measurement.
{"formula": "Ti6AuC4", "space_group": "Cmcm", "property": "optical response and colour of a metal", "method": {"name": "r²SCAN", "program": "dft", "known_error": "In our tests on 21 metals, its reflectance near 633 nm missed the measured one by 4 percentage points in the median, but by 19 to 28 in copper, TiN and AuAl₂, and in an earlier test by 38 in VN."}, "notes": ["The spectrum is that of independent particles, without local fields or spin–orbit coupling. The free electrons' damping isn't calculated, but taken as 0.1 eV. The transitions between bands are smeared by 0.1 eV, and their lifetimes, which would smooth peaks and dips, are left out.", "A reflectance is a flat surface's at normal incidence, and the colour is that of its mirror reflection in daylight. They and ε are means over polarisations. The film is free-standing and has that mean ε, and the sunlight is AM1.5G. The sphere is far smaller than the wavelength, and a value for a range is a mean over photon energy.", "The lowest plasmon is taken as the first energy at which ε₁ rises through zero with an ε₂ under 2, or under 5 if that zero is sharp. The strongest peak of energy loss can lie far higher. Over 8 eV ε₁ often grazes zero, so the plasmon can be many eV wide, and another zero could have counted. Its energy hasn't been tested against measurement."], "structure": {"cell": {"a": 3.117, "b": 10.423, "c": 16.495}, "sites": [["Ti", "4a", 0, 0, 0], ["Ti", "4c", 0, 0.1395, 0.25], ["Ti", "8f", 0, 0.2752, 0.5762], ["Ti", "8f", 0, 0.4651, 0.1462], ["Au", "4c", 0, 0.8372, 0.25], ["C", "8f", 0, 0.0913, 0.1208], ["C", "8f", 0, 0.3611, 0.0394]], "relaxed_in": "r²SCAN", "starting_structure": "a calculated one from the Alexandria database"}, "values": {"unscreened_plasma_energy_of_free_electrons_eV": 2.83, "least_unscreened_plasma_energy_over_polarisations_eV": 1.67, "polarisation_of_plasmon_and_onset": "along a", "lowest_plasmon_eV": 11.44, "interband_onset_eV": null, "reflectance_percent": {"450 nm": 47, "550 nm": 45, "633 nm": 45, "650 nm": 46}, "permittivity_at_633_nm": {"ε1": 4.7, "ε2": 15}, "interband_ε2": {"0.5 eV": 55, "0.75 eV": 46, "1 eV": 38, "1.25 eV": 21, "1.5 eV": 16, "2 eV": 15, "3 eV": 15, "5 eV": 9.4}, "colour_CIELAB": {"L*": 73, "a*": 1, "b*": -2, "C*": 2}, "sunlight_absorbed_by_an_opaque_piece_percent": 47, "daylight_through_a_10_nm_film_percent": 28, "width_of_hyperbolic_range_eV": 0.0, "absorption_of_a_small_sphere_in_water_um2_per_um3": {"400 to 700 nm": 13, "700 to 1350 nm": 6.5}, "mean_interband_ε2_from_800_to_2500_nm": 34}, "ground_state": {"method": "r²SCAN", "program": "dft", "energy_above_hull_meV_per_atom": 22, "magnetic_order": "none"}, "notes_on_the_results": {"notes": ["The free electrons' plasma energy is 2.83 eV (3.6 along a, 2.8 along b and 1.7 along c). The plasmon is given for light polarised along a, where the crystal conducts best. That polarisation's ε₁ first rises through zero at 1.74 eV, but with an ε₂ of 14 that is too damped to count as a plasmon. The lowest zero that is sharp, or has little loss, is the plasmon at 11.44 eV.", "For light polarised along a, the ε₂ of the transitions between bands is already over 1 at 0.3 eV, the lowest energy that is looked at, so no onset is given. A clear window, in which it stays under 1 just above the plasmon, is looked for only where the plasmon lies under 5 eV.", "At 633 nm, depending on the polarisation, it reflects 41% along a, 45% along b and 48% along c, a contrast of 7 points.", "The absorption of a small sphere of it in water has no strong, clear peak between 0.5 and 5 eV, but rises to 49 μm² per μm³ by 5 eV. The sphere's plasmon needs ε₁ near −3.5 and a small ε₂.", "From 3.42 eV to 4.73 eV, ε₁ is negative for one polarisation and positive for another, and that is the widest of several such stretches. But to count as hyperbolic it has to be larger in size than ε₂ in both, and no such range is 0.05 eV wide. Within that stretch it comes nearest at 3.76 eV, where ε is −1.4 + 12i along a, 1.3 + 11i along b and 2.1 + 12i along c."]}, "run_times": {"this_property": ["r²SCAN single point with independent-particle optics (22 atoms, 216 k-points, 108-point k-mesh for the optics, 256 bands, k·p interpolation between the k-points): 98 s on 16 vCPUs (Intel Xeon)."]}}